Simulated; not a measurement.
{"formula": "BaGeTeO6", "space_group": "P-6c2", "property": "point defect", "of": {"defect": "interstitial O"}, "method": {"name": "r²SCAN supercell at one k-point, searched from several starting structures in PBEsol, corrected for its size, and set against HSE06's band edges", "program": "VASP 6.6.1, with our DFT code for the band edges and the permittivity, and pydefect 0.10.1 for the correction", "known_error": "This sort of defect wasn't checked systematically, but donors' levels deeper than 0.1 eV were 0.4 eV from measured ones on average, and anion vacancies' 0.6 eV; formation energies were 0.5 eV off for Schottky and Frenkel pairs, nearly all in halides, and a like calculation of neutral oxygen vacancies was 0.8 eV off."}, "notes": ["Charges from +4 to −2 were calculated, in a supercell of 72 atoms whose images lie 10.2 Å apart. There, at one mean-value k-point, away from Γ, VASP relaxed 23 defect structures with PBEsol, and then, with r²SCAN, the best at each charge that the defect held. A relaxation stops, often at its first step in the second functional, once it is predicted to gain under 4 meV more in the first or 8 meV in the second, and that gain is counted. One that runs out of steps may have up to 50 meV left. The size correction (after Kumagai and Oba) uses a static permittivity of 7.7 to 9.7 by axis.", "Each charge's spin was chosen at a k-point that splits degenerate levels, and in PBEsol unless another came close there, so a higher one may be the true one. Only its likeliest places were calculated, so a lower one may have been missed. Only the nearest neighbours are listed, so longer bonds may be left out.", "The remaining notes are on the crystal's structure and ground state.", "The gap in r²SCAN is typically 20 to 30% too narrow, by our tests."], "caution": "Some of these results are doubtful; see the notes after them.", "structure": {"cell": {"a": 5.109, "c": 11.669}, "sites": [["Ba", "2b", 0, 0, 0.25], ["Ge", "2c", "1/3", "2/3", 0], ["Te", "2e", "2/3", "1/3", 0], ["O", "12l", 0.0039, 0.3885, 0.093]], "relaxed_in": "r²SCAN", "starting_structure": "a calculated one from the Open Quantum Materials Database"}, "values": {"stable_charges": null, "transition_levels": null, "formation_energy_with_fermi_level_at_valence_band_top_eV": null, "formation_energy_with_fermi_level_in_mid_gap_eV": null}, "ground_state": {"method": "r²SCAN", "program": "our DFT code", "energy_above_hull_meV_per_atom": 0, "magnetic_order": "none"}, "notes_on_the_results": {"notes": ["The band edges are HSE06's, by our DFT code, 4.9 eV apart. Aligned by the mean electrostatic potential, HSE06's valence-band top lies 0.79 eV below r²SCAN's, and its conduction-band bottom 0.33 eV above r²SCAN's, whose gap is 3.82 eV with the supercell's settings. These values leave out spin–orbit coupling, which hardly changes the ground state's gap. Unless it is said below, a deep level stays put while those edges move, so its depth changes by that edge's shift.", "The defect's levels aren't settled, since at a charge of −2 a run didn't finish or didn't settle.", "The study goes on without counting those runs of the defect, so none of the numbers below is settled. As the Fermi level rises through the gap, the defect's charge goes from +3 to +1, then 0, then −1. (+3/+1) lies 0.59 eV above the valence-band top and 4.36 eV below the conduction-band bottom. It takes more than one electron at once (negative U), and there the charge +2 lies 0.12 eV higher. (+1/0) lies 1.61 eV above the valence-band top and 3.33 eV below the conduction-band bottom. (0/−1) lies 3.71 eV above the valence-band top and 1.23 eV below the conduction-band bottom.", "At a charge of −1, with one unpaired electron and 87% of the atoms' spin on one O, it has 6 O at 2.62 Å, 3 Ba at 2.72 Å and 2 Te at 3.10 Å. At a charge of 0, it has 1 O at 1.47 Å, and one O atom has moved 0.9 Å away from it. At a charge of +1, with one unpaired electron and 90% of the atoms' spin on two O, it has 1 O at 1.33 Å, and one O atom has moved 0.9 Å off its site. At a charge of +3, with one unpaired electron and 91% of the atoms' spin on three O, it has 2 O at 1.36 Å, and 2 O atoms have moved 0.7 to 0.8 Å towards it.", "Formation energy, not settled: 2.79 eV with the Fermi level in mid-gap (0.00 eV at the valence-band top and 1.56 eV at the conduction-band bottom), under the conditions of growth that favour the defect most, with a chemical potential, counted from the element at 0 K, of −1.10 eV for O, in equilibrium with O₂ gas at 1000 K and 1 bar. Under the conditions that favour it least, it costs 0.46 eV more.", "At a charge of +1 the defect can capture an electron from the conduction-band bottom, which frees 3.33 eV. Its luminescence isn't settled, since its levels aren't, so these numbers are only for information. The atoms then move, by 2.9 amu^½ Å in mass-weighted distance, and give 1.48 eV to phonons, so the emission peaks at 1.85 eV. Of that relaxation, 0.39 eV is the correction for the cell's size, mostly for the ions' polarisation beyond it. The motion and its forces are only those within the cell. By the forces that set off that motion, the phonons' mean energy is 83 meV, and so the Huang–Rhys factor is 18. That makes the band 0.83 eV wide at half its height in the cold, and 0.86 eV at 300 K. The two states' parabolas cross 0.58 eV up, which is the classical barrier to capture without light. Any error in HSE06's gap passes into these energies.", "At a charge of −2 at least one starting structure didn't settle, or rearranged the whole cell, and is left out."]}, "run_times": {"this_property": ["Our DFT code, r²SCAN single point (18 atoms, 50 k-points): 15 s on 4 vCPUs (AMD EPYC).", "Our DFT code, HSE06 single point with band energies (18 atoms, 32 k-points, bands at 1 k-point): 45 s on 16 vCPUs (AMD EPYC).", "Our DFT code, r²SCAN single point with band energies (18 atoms, 108 k-points, bands at 4 k-points): 20 s on 4 vCPUs (AMD EPYC).", "Our DFT code, r²SCAN DFPT Γ-point phonons, permittivity and Born charges with their ground state (18 atoms, 50 k-points, further k-points of its own for the field's response): 74 s on 16 vCPUs (Intel Xeon).", "pydefect, finite-size charge corrections, 33 runs: 2 to 4 s each on 4 vCPUs, summing to 92 s.", "Its runs, timed or not, include those on the perfect crystal, and any on an element, but not those behind its hull of competing phases."]}}